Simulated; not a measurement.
{"formula": "HgBeTe2", "space_group": "Pna2_1", "property": "effective masses", "method": {"name": "r²SCAN+rVV10 without spin–orbit coupling or phonons, as the bare bands' conductivity masses, averaged over each edge's carriers at 300 K", "program": "The DFT code and BoltzTraP2 26.3.1", "known_error": "In our tests against HSE06 with spin–orbit coupling, r²SCAN's mean masses were 8% off for the electrons of 12 semiconductors and 13% off for the holes of nine, which were mostly too light."}, "notes": ["A carrier's mass is the harmonic mean over directions.", "The distance to the next band is the least at one k-point, among the states within 0.1 eV of the edge.", "Spin–orbit coupling on its heavy atoms can change the masses markedly.", "The remaining notes are on the crystal's structure and ground state.", "The gap in r²SCAN+rVV10 is typically 20 to 30% too narrow, by our tests.", "With spin–orbit coupling a gap in r²SCAN+rVV10 is usually too narrow, so it needn't be nearer the real one than the gap without."], "values": {"electron_mass_mₑ": 0.32, "electron_masses_by_direction_mₑ": {"along b": 0.18, "along a": 0.39, "along c": 0.81}, "electron_density_of_states_mass_mₑ": 0.63, "effective_density_of_conduction_states_at_300_K_per_cm3": 1.2e+19, "conduction_bottom_at": "Γ", "distance_to_the_next_conduction_band_eV": 0.06, "hole_mass_mₑ": 0.66, "hole_masses_by_direction_mₑ": {"along a": 0.54, "along b": 0.59, "along c": 1.0}, "hole_density_of_states_mass_mₑ": 0.99, "effective_density_of_valence_states_at_300_K_per_cm3": 2.5e+19, "valence_top_at": "Γ", "distance_to_the_next_valence_band_eV": 0.01}, "structure": {"cell": {"a": 7.326, "b": 8.576, "c": 7.052}, "sites": [["Hg", "4a", 0.0863, 0.1244, 0], ["Be", "4a", 0.0735, 0.6259, 0.0058], ["Te", "4a", 0.0599, 0.6013, 0.6588], ["Te", "4a", 0.1067, 0.1481, 0.6034]], "relaxed_in": "r²SCAN+rVV10", "starting_structure": "a calculated one from the Alexandria database"}, "ground_state": {"method": "r²SCAN+rVV10", "program": "dft", "energy_above_hull_meV_per_atom": 14, "magnetic_order": "none"}, "run_times": {"this_property": ["r²SCAN+rVV10 single point with band energies, 6 runs (16 atoms, 24 k-points): from 14 s (bands at 30 k-points) to 1.7 min (bands at 248 k-points) on 16 vCPUs (AMD EPYC), summing to 5.8 min.", "BoltzTraP2, band interpolation and Boltzmann transport (16 atoms, 7 bands, 659 irreducible k-points): 16 s on 4 vCPUs (AMD EPYC).", "Together these used 94 vCPU-minutes."]}}